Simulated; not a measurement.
{"formula": "HgV2O6", "space_group": "Pbca", "property": "Bader charges", "method": {"name": "r²SCAN, with Bader's analysis of the density", "program": "our DFT code", "known_error": "In our tests on over 100 crystals, our DFT code's and VASP's mean charges of an element differed by 0.01 e in the median, and by about 0.3 e at most, in perchlorates, where our DFT code's match a calculation with all the electrons."}, "notes": ["Sites are numbered by element in the order of the structure's list, and are given only where an element's atoms differ by 0.05 e or more.", "A Bader charge is not an oxidation state: in a salt it's usually smaller, and in an alloy it also counts how the atoms share the space.", "Our own script averages the atoms' charges, and gives any maximum of the density on a bond between two like atoms of a non-metal or metalloid to those atoms.", "The values leave out spin–orbit coupling.", "The remaining notes are on the crystal's structure and ground state.", "In our tests on thirteen oxides of pentavalent V, the gap in r²SCAN was from 13% narrower than the measured one to 30% wider, and more often wider."], "values": {"mean_charges_e": {"Hg": 1.19, "V": 2.32, "O": -0.97}, "charges_of_unlike_sites_e": {"O1": -0.81, "O2": -1.04, "O3": -1.06}, "mean_basin_volumes_Å3": {"Hg": 18.1, "V": 6.6, "O": 12.4}}, "structure": {"cell": {"a": 4.897, "b": 14.412, "c": 5.986}, "sites": [["Hg", "4a", 0, 0, 0], ["V", "8c", 0.0373, 0.1705, 0.4398], ["O", "8c", 0.0612, 0.5967, 0.8768], ["O", "8c", 0.1625, 0.6089, 0.3226], ["O", "8c", 0.2279, 0.2477, 0.0975]], "relaxed_in": "r²SCAN", "starting_structure": "a measured one from the Crystallography Open Database"}, "ground_state": {"method": "r²SCAN", "program": "our DFT code", "energy_above_hull_meV_per_atom": 0, "magnetic_order": "none"}, "run_times": {"this_property": ["Our DFT code, r²SCAN single point with Bader charges (36 atoms, 100 k-points): 19 s on 16 vCPUs (AMD EPYC)."]}}